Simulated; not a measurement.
{"guest": "Sc", "face": "NiSi₂(111)", "about": "Sc in place of Si, from the face inwards. That bears on whether it gathers at the face of a growing film of NiSi2, or is buried in it. The face was cut from the crystal with a = 5.44 Å, with Si outermost.", "method": "Plane-wave PAW DFT in VASP 6.6.1, with its usual datasets at 450 eV. rev-vdW-DF2 made the structures, from the proposals of the learned potential PET-MAD. RPBE, BEEF-vdW and r²SCAN+rVV10 are single points on those, with all lengths scaled to each one's own lattice. The face is an ideal one, in a small cell with no other defect, and energies are electronic unless they say otherwise. The slab is Ni16Si32, 10.9 Å thick with its lowest 16 atoms held, in a cell of 0.51 nm² by 24.5 Å. Its k-mesh is 3×3 for structures and 5×5 for energies, which are extrapolated from a Gaussian smearing of 0.2 eV, and have a dipole correction. The slab's runs have no spin, and each state was tested for a magnet from one start in rev-vdW-DF2. Against rev-vdW-DF2's, lengths are +0.8% in RPBE, +0.3% in BEEF-vdW, -1.0% in r²SCAN+rVV10. The guest is counted from solid Sc, and the atom that it replaces from solid Si, which needn't be in equilibrium with this compound.", "search": "One Si atom was replaced in each of 4 of its planes. At each site, PET-MAD relaxed 32 starts up to 1.5 Å off the site, and DFT the lowest one or two that stayed within 2.4 Å of it and left the other atoms on theirs. Any structure in which whole planes of the film had slid was set aside, even if lower, since these values are for the unfaulted film. The guest may be lower between the atoms, on top of the face, or where a neighbour has filled the site, none of which is sought here, and nor is any barrier.", "known_errors": ["Our check against measurements, mostly quoted ones, had only lone atoms in pure metals, with no halogen and only two on a lattice site. It added the interstitials' zero-point energies. For the deepest H's energy against the enthalpy of solution in the bulk, in 14 cases (H), rev-vdW-DF2 was off by a mean 0.11 eV (24% of their mean size), and by 21% in the changes between them, which met our mark. The first figure is 42% in RPBE, 52% in BEEF-vdW and 23% in r²SCAN+rVV10. For the face's state against the deepest, beside the enthalpy of segregation, in 15 cases (C, S, Si and H), rev-vdW-DF2 was off by a mean 0.29 eV (23% of their mean size), and by 56% in the changes between them, which missed our mark. The first figure is 25% in RPBE, 25% in BEEF-vdW and 30% in r²SCAN+rVV10. Those on a lattice site were off by 0.70 eV (50%) and 0.75 eV (79%), against measurements that we had marked beforehand as weak.", "In random samples, the differences between a case's states and tops moved by a mean 0.01 eV (1% of their mean size) and at most 0.10 eV, in 174 cases, with two more k-points each way in rev-vdW-DF2. Lone atoms' formation energies then moved by a mean 0.01 eV (1% of their mean size) and at most 0.14 eV, in 171 cases. The Bader charges' grid wasn't tested.", "Our DFT code, a second code with its own datasets, differed on the energies between states and tops by a mean 0.02 eV (1% of their mean size) and at most 0.14 eV, in 122 cases, and in r²SCAN+rVV10 by a mean 0.02 eV (1% of their mean size) and at most 0.15 eV, in 122 cases. It didn't repeat the formation energies.", "On lattice sites, a larger slab moved those differences in rev-vdW-DF2 by a mean 0.11 eV (13% of their mean size) and at most 0.53 eV, in 18 cases, and the formation energies by a mean 0.09 eV (5% of their mean size) and at most 0.59 eV, in 20 cases.", "Between the atoms, a larger slab moved those differences in rev-vdW-DF2 by a mean 0.08 eV (4% of their mean size) and at most 0.37 eV, in 9 cases, and the formation energies by a mean 0.05 eV (4% of their mean size) and at most 0.20 eV, in 9 cases.", "With three times the starts, on the same potential, 1 of 119 states and 1 of 15 tops were new or over 0.05 eV lower."], "sites": [{"site_under_the_outermost_atoms_Å": 0.0, "the_guest_lies": "in the site", "formation_energy_eV": {"rev-vdW-DF2": -0.87, "RPBE": -0.75, "BEEF-vdW": -0.84, "r²SCAN+rVV10": -1.0, "range": "0.25 eV, 29% of their mean size", "signs": "agree"}, "energy_over_that_at_4.6_Å_eV": {"rev-vdW-DF2": -0.22, "RPBE": -0.25, "BEEF-vdW": -0.25, "r²SCAN+rVV10": -0.58, "range": "0.36 eV, 111% of their mean size", "signs": "agree"}, "in_rev-vdW-DF2": {"move_off_the_site_Å": 0.46, "height_over_the_clean_face's_outermost_atoms_Å": 0.46, "nearest_neighbours_Å": {"Ni": [2.55, 2.55, 2.55], "Si": [2.88, 2.88, 2.88]}, "bader_charge_e": 1.35, "largest_move_of_a_film_atom_Å": 0.05, "it_and_its_neighbours_Å": "Sc 0.00 0.00 0.46; Ni 1.95 1.13 -0.72; Ni -1.95 1.13 -0.72; Ni 0.00 -2.26 -0.72; Si 0.00 2.19 -1.41; Si 1.90 -1.10 -1.42; Si -1.90 -1.10 -1.41"}}, {"site_under_the_outermost_atoms_Å": 1.4, "the_guest_lies": "in the site", "formation_energy_eV": {"rev-vdW-DF2": 0.01, "RPBE": 0.19, "BEEF-vdW": 0.1, "r²SCAN+rVV10": 0.32, "range": "0.31 eV, 200% of their mean size", "signs": "too near zero to tell"}, "energy_over_that_at_4.6_Å_eV": {"rev-vdW-DF2": 0.66, "RPBE": 0.69, "BEEF-vdW": 0.69, "r²SCAN+rVV10": 0.74, "range": "0.08 eV, 12% of their mean size", "signs": "agree"}, "in_rev-vdW-DF2": {"move_off_the_site_Å": 0.1, "height_over_the_clean_face's_outermost_atoms_Å": -1.34, "nearest_neighbours_Å": {"Ni": [2.42, 2.42, 2.42, 2.56], "Si": [2.68, 2.68, 2.68, 2.78, 2.78, 2.78]}, "bader_charge_e": 1.35, "largest_move_of_a_film_atom_Å": 0.16, "it_and_its_neighbours_Å": "Sc 0.00 0.00 -1.34; Ni 0.00 2.31 -0.63; Ni -2.00 -1.16 -0.63; Ni 2.00 -1.16 -0.64; Ni 0.00 0.00 -3.91; Si -1.98 1.14 0.05; Si 1.98 1.14 0.05; Si 0.00 -2.29 0.05; Si 1.92 -1.11 -3.02; Si -1.92 -1.11 -3.02; Si 0.00 2.22 -3.02"}}, {"site_under_the_outermost_atoms_Å": 3.0, "the_guest_lies": "in the site", "formation_energy_eV": {"rev-vdW-DF2": -0.92, "RPBE": -0.77, "BEEF-vdW": -0.87, "r²SCAN+rVV10": -0.74, "range": "0.18 eV, 22% of their mean size", "signs": "agree"}, "energy_over_that_at_4.6_Å_eV": {"rev-vdW-DF2": -0.27, "RPBE": -0.28, "BEEF-vdW": -0.28, "r²SCAN+rVV10": -0.33, "range": "0.06 eV, 21% of their mean size", "signs": "agree"}, "in_rev-vdW-DF2": {"move_off_the_site_Å": 0.13, "height_over_the_clean_face's_outermost_atoms_Å": -2.91, "nearest_neighbours_Å": {"Ni": [2.42, 2.48, 2.48, 2.48], "Si": [2.73, 2.73, 2.73, 2.79, 2.79, 2.79]}, "bader_charge_e": 1.37, "largest_move_of_a_film_atom_Å": 0.22, "it_and_its_neighbours_Å": "Sc 0.00 0.00 -2.91; Ni 0.00 0.00 -0.50; Ni -1.99 1.15 -3.82; Ni 1.99 1.15 -3.82; Ni 0.00 -2.30 -3.82; Si -1.96 1.13 -1.38; Si 1.96 1.13 -1.38; Si 0.00 -2.27 -1.38; Si 0.00 2.22 -4.60; Si -1.92 -1.11 -4.60; Si 1.92 -1.11 -4.60"}}, {"site_under_the_outermost_atoms_Å": 4.6, "the_guest_lies": "in the site", "formation_energy_eV": {"rev-vdW-DF2": -0.65, "RPBE": -0.49, "BEEF-vdW": -0.59, "r²SCAN+rVV10": -0.41, "range": "0.24 eV, 45% of their mean size", "signs": "agree"}, "in_rev-vdW-DF2": {"move_off_the_site_Å": 0.07, "height_over_the_clean_face's_outermost_atoms_Å": -4.55, "nearest_neighbours_Å": {"Ni": [2.46, 2.46, 2.46, 2.48], "Si": [2.74, 2.74, 2.74, 2.76, 2.76, 2.76]}, "bader_charge_e": 1.36, "largest_move_of_a_film_atom_Å": 0.22, "it_and_its_neighbours_Å": "Sc 0.00 0.00 -4.55; Ni 0.00 2.32 -3.72; Ni 2.01 -1.16 -3.72; Ni -2.01 -1.16 -3.72; Ni 0.00 0.00 -7.03; Si 0.00 -2.24 -2.98; Si -1.94 1.12 -2.98; Si 1.94 1.12 -2.98; Si 1.94 -1.12 -6.15; Si 0.00 2.24 -6.15; Si -1.94 -1.12 -6.15"}}], "run_times": ["rev-vdW-DF2 single points on a crystal at several volumes in VASP, 3 runs (2 to 3 atoms): 395 to 471 s each on 16 vCPUs (AMD EPYC).", "RPBE single points on a crystal at several volumes in VASP, 3 runs (2 to 3 atoms): 23 to 56 s each on 16 vCPUs (AMD EPYC).", "BEEF-vdW single points on a crystal at several volumes in VASP, 3 runs (2 to 3 atoms): 395 to 589 s each on 16 vCPUs (AMD EPYC).", "r²SCAN+rVV10 single points on a crystal at several volumes in VASP, 3 runs (2 to 3 atoms): 172 to 367 s each on 16 vCPUs (AMD EPYC).", "a search with the learned potential PET-MAD, 5 runs (48 atoms): 31 to 52 s each on 16 vCPUs (AMD EPYC, Intel Xeon).", "rev-vdW-DF2 relaxation of a slab in VASP, with the learned potential PET-MAD choosing the steps, 6 runs (48 atoms): 252 to 461 s each on 16 vCPUs (AMD EPYC, Intel Xeon).", "rev-vdW-DF2 single point on a slab in VASP, with Bader's charges by critic2, 5 runs (48 atoms): 307 to 485 s each on 16 vCPUs (AMD EPYC, Intel Xeon).", "RPBE, BEEF-vdW and r²SCAN+rVV10 single points on a slab in VASP, 5 runs (48 atoms): 1,194 to 1,834 s each on 16 vCPUs (AMD EPYC, Intel Xeon).", "rev-vdW-DF2 test for spin in VASP, 5 runs (48 atoms): 600 to 2,220 s each on 16 vCPUs (AMD EPYC)."]}